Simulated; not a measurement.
{"property": "XPS core-level shifts at a defect", "host": "rock-salt MgO", "formula": "MgO", "space_group": "Fm-3m", "defect": "B on a site of Mg next to a vacancy of Mg", "symbol": "B_Mg–v_Mg(-1)", "charge": -1, "series": ["Core-level shifts of B in rock-salt MgO", "Core-level shifts of the host's atoms around a guest on a site of Mg next to a vacancy of Mg in rock-salt MgO"], "method": "Every value is calculated by DFT, and not measured, in the plane-wave PAW program VASP 6.6.1. The cell has 160 sites, on a lattice from r²SCAN in our DFT code, with one mean-value k-point, a cutoff of 410 eV and the PAW files B_GW, Mg_GW and O. The start is the lowest state of this charge in an earlier search of many sites, shapes and spins, in r²SCAN and HSE06. Its relaxation is in the meta-GGA r²SCAN, as a closed shell. That state's bonds, charges and core levels are used to choose at most three atoms, within 5.5 Å of the defect. On that structure, r²SCAN, the screened hybrid HSE06 and the GGA PBEsol give each one's binding energy as the difference of two total energies (ΔSCF), without and with a whole core hole. Its electron leaves the cell, the valence electrons relax, and the atoms and the other core electrons are held. The hole has no spin, and there is no spin–orbit coupling. Such an energy holds a constant of the PAW file, so only its shift is given, from a reference in the same supercell. Our own code aligns each cell with the perfect one by its far atoms' core levels, and takes out the potential of a charged defect's images, as Kumagai and Oba's point charges (Phys. Rev. B 89, 195205) in the crystal's calculated static permittivity. Bader charges are from critic2, with the smooth valence density summed in the whole density's basins, so they can differ from all-electron ones. The warm-ups start from neutral atoms' density, which in a charged cell draws a harmless warning from VASP's mixer (BRMIX).", "definitions": "A positive shift is to a higher binding energy. It's that between two peaks of one sample, with one Fermi level, in the limit of few defects. A defect that moves the Fermi level also moves all the peaks together, which isn't counted. A charged defect's own potential is counted, with no screening by free carriers or by a nearby defect of the other sign. The initial-state part is from the Kohn–Sham core level in the ground state, and the screening part is the rest, which is negative where the electrons screen the hole better than at the reference. The final state is the one that an SCF with a closed shell reached, and there are no satellites, widths or intensities. Few atoms lie beside a dilute defect, so a shift doesn't show that its peak could be seen. A small v is a vacancy.", "lab_check": "This method missed its lab check, whose mark was a mean miss of 25%. On 36 shifts of a host's atom with one or two known bonds changed, r²SCAN's mean miss was 0.63 eV, or 56% of the measured shifts' mean size (59% in HSE06 and 52% in PBEsol). Of the 34 that were measured at 0.3 eV or more, it gave 33 the right sign and 1 almost no shift, but it gave the smaller shift of Si–H in silicon the wrong sign. All are lines of O, C, Si, Ge or As, so no metal's line was checked, and none was measured at a lone defect in a bulk crystal. They are of the same bond at a surface, at an interface or in a film, where its strain, screening and charge differ. Our shift was too large in 13 of the 14 where our defect was charged (mostly O–H), and too small in 15 of the 22 where it was neutral. On 6 shifts between two forms of a guest, mostly in heavily doped or implanted samples, r²SCAN's mean miss was 2.55 eV (89%), with every sign right. Most of that miss is from two shifts in SiO₂ between forms of opposite charge, which it made about 2.5 times too large.", "known_error": "In our tests in r²SCAN, a cell about twice as large moved 35 shifts at 16 charged defects by a mean 0.02 eV (1.5% of their mean size) and at most 0.08, and 12 shifts at 6 neutral ones by a mean 0.04 eV (6%) and at most 0.15, at a deep defect in silicon. A cutoff of 600 eV with harder PAW files for the light elements moved 20 shifts by a mean 0.01 eV (0.7%). Like atoms' core levels in the perfect cells differ by up to 0.04 eV, and mostly by under 0.01, so a shift of under 0.1 eV means little. Searching 61 defects again, with three times the random moves, found a lower state at 7 of their 183 stable charges (4%).", "notes": ["In our test on one pair of gas molecules, the frozen core of this PAW file for B made the B 1s shift 7% larger than all-electron ΔSCF's in PySCF.", "In our test on one pair of gas molecules, the frozen core of this PAW file for Mg made the Mg 2p shift 13% larger than all-electron ΔSCF's in PySCF."], "lines": [{"line": "B 1s", "atom": "B1", "which": "the defect's own B", "neighbours_in_r²SCAN": "3 O at 1.39 to 1.46 Å and 2 Mg at 2.39 Å", "Bader_charge_in_r²SCAN_e": 2.33, "against": "the line of B_Mg(+1) in the same crystal", "shift_eV": {"r²SCAN": -1.22, "HSE06": -1.25, "PBEsol": -1.17}, "agreement_between_methods": "The three methods agree on the sign. They span 0.08 eV, or 7% of their mean size.", "parts_in_r²SCAN_eV": {"initial_state": -1.28, "screening": 0.06}, "alignment_and_images_included_in_r²SCAN_eV": -0.78, "reference_sites_in_r²SCAN": [{"neighbours": "3 O at 1.41 Å and 3 Mg at 2.44 Å", "Bader_charge_e": 2.34}]}, {"line": "O 1s", "atom": "O4", "which": "the O whose bonds the defect changes most, or one of several such, which is on or near a site of its own, 1.5 Å from the nearest part of the defect", "neighbours_in_r²SCAN": "1 B at 1.46 Å and 4 Mg at 2.11 to 2.27 Å", "Bader_charge_in_r²SCAN_e": -1.67, "against": "the line of O in the perfect crystal", "shift_eV": {"r²SCAN": 1.24, "HSE06": 1.26, "PBEsol": 1.15}, "agreement_between_methods": "The three methods agree on the sign. They span 0.11 eV, or 9% of their mean size.", "parts_in_r²SCAN_eV": {"initial_state": 1.16, "screening": 0.08}, "alignment_and_images_included_in_r²SCAN_eV": -0.43, "reference_sites_in_r²SCAN": [{"neighbours": "6 Mg at 2.10 Å", "Bader_charge_e": -1.67}]}, {"line": "Mg 2p", "atom": "Mg17", "which": "the Mg whose bonds the defect changes most, or one of several such, which is on or near a site of its own, 3.9 Å from the nearest part of the defect", "neighbours_in_r²SCAN": "6 O at 2.02 to 2.53 Å", "Bader_charge_in_r²SCAN_e": 1.66, "against": "the line of Mg in the perfect crystal", "shift_eV": {"r²SCAN": 0.2, "HSE06": 0.2, "PBEsol": 0.18}, "agreement_between_methods": "The three methods agree on the sign. They span 0.02 eV, or 10% of their mean size.", "parts_in_r²SCAN_eV": {"initial_state": 0.2, "screening": 0.0}, "alignment_and_images_included_in_r²SCAN_eV": -0.4, "reference_sites_in_r²SCAN": [{"neighbours": "6 O at 2.10 Å", "Bader_charge_e": 1.67}]}], "structure_in_r²SCAN": {"shape": "One B lies between the sites, with 3 O at 1.39 to 1.46 Å and 2 Mg at 2.39 Å. A 6-fold site of Mg is empty, 2.16 Å from the B. A 6-fold site of Mg is empty, 1.00 Å from the B. The two empty sites are 2.97 Å apart.", "largest_force_eV_per_Å": 0.03, "nearest_and_most_shifted_atoms": {"columns": "atom, x, y and z (Å from the defect's middle), Bader charge (e), and initial-state shift (eV; B 1s, Mg 2p and O 1s) from its own site in the perfect crystal, or for one of the defect's own atoms from its reference", "rows": ["B1 0.289 0.288 0.328 +2.33 -1.28", "O2 -0.888 0.879 -0.107 -1.65 +0.85", "O3 0.879 -0.889 -0.106 -1.65 +0.85", "O4 0.783 0.782 1.615 -1.67 +1.16", "O5 -1.185 -3.429 -0.158 -1.64 -1.10", "O6 -3.431 -1.187 -0.158 -1.64 -1.10", "O7 -1.184 -1.185 -2.410 -1.64 -1.19", "O8 0.912 0.914 -2.413 -1.64 -1.15", "O9 3.160 0.918 -0.166 -1.64 -1.10", "O10 0.918 3.160 -0.167 -1.64 -1.10", "O11 -1.184 -1.186 2.095 -1.64 -0.99", "Mg12 -1.287 0.868 2.030 +1.66 -0.04", "Mg13 0.868 -1.291 2.029 +1.66 -0.04", "Mg14 -3.218 -1.194 -2.201 +1.67 -0.52", "Mg15 -1.191 -3.219 -2.202 +1.67 -0.51", "Mg16 -3.236 -3.234 -0.169 +1.67 -0.47", "Mg17 0.895 0.901 4.138 +1.66 +0.20"]}, "references": {"B_Mg(+1)": "One B lies 0.91 Å from a 6-fold site of Mg, with 3 O at 1.41 Å and 3 Mg at 2.44 Å."}, "primitive_cell_Å": ["2.1019 -2.1019 0.0000", "-2.1019 0.0000 -2.1019", "2.1019 2.1019 0.0000"], "supercell_matrix": [[1, 4, 5], [-1, -2, 3], [3, -2, -1]], "nearest_image_Å": 12.6}, "run_times": ["r²SCAN relaxation in VASP, with core levels and a triplet's single point, 2 runs (159 to 160 atoms): 485 to 546 s each on 16 vCPUs (AMD EPYC).", "r²SCAN relaxation of the perfect cell in VASP, with core levels and Bader charges (160 atoms): 262 s on 16 vCPUs (AMD EPYC).", "r²SCAN single point in VASP, and its Bader charges in critic2, 3 runs (159 to 160 atoms): 145 to 300 s each on 16 vCPUs (AMD EPYC).", "r²SCAN single points without a core hole and with each, in VASP, from a semilocal warm-up, 4 runs (159 to 160 atoms): 244 to 543 s each on 16 vCPUs (AMD EPYC, Intel Xeon).", "HSE06 single point without a core hole, in VASP, from a semilocal warm-up, 3 runs (159 to 160 atoms): 455 to 763 s each on 16 vCPUs (AMD EPYC).", "HSE06 single point with a core hole, in VASP, from a semilocal warm-up, 6 runs (159 to 160 atoms): 423 to 730 s each on 16 vCPUs (AMD EPYC, Intel Xeon).", "PBEsol single points without a core hole and with each, in VASP, from a semilocal warm-up, 4 runs (159 to 160 atoms): 109 to 197 s each on 16 vCPUs (AMD EPYC, Intel Xeon).", "PBEsol single point without a core hole, in VASP, from a semilocal warm-up (160 atoms): 59 s on 16 vCPUs (AMD EPYC)."]}